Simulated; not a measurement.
{"series": "added X (7.9 per nm², or 1/2 for each (1×1) cell of the unreconstructed face), on bare Cu(100)", "what_changes": "the halogen X", "about": "These values are gathered from the members' own records, and the series may have further members that aren't given here. A pair of members is compared in the methods that have both. The methods disagree on it if two put it in opposite orders, each by more than any stated margin, and it's otherwise too close to tell if one is within that margin. Signs are counted likewise. A percentage is null where the mean size is within the margin. Agreement between methods doesn't show that they're right.", "quantities": [{"quantity": "the mean energy of 1/2 X₂(g) → X(surface), in eV", "methods_and_checks": ["r²SCAN+rVV10, on the lowest structures that a search on learned potentials and DFT's relaxations found. A mean or a change counts from the starting surface. RPBE and rev-vdW-DF2 are single points on the r²SCAN+rVV10 structures and lattice, and of those only rev-vdW-DF2 has dispersion. The cell keeps the untreated lattice, so a modified layer can be strained. Energies have no zero-point, thermal or spin–orbit terms, and none is a barrier. Against measurements, r²SCAN+rVV10 overbound atoms on metals by a mean 12% of their bonds (28% for halogens), where RPBE erred by 5%, and its shifts of levels were off by 38%. Both missed our marks."], "members": [{"member": "F", "note": "The added atoms lie on the surface, and break none of its back bonds.", "r²SCAN+rVV10": -3.26, "RPBE": -2.57, "rev-vdW-DF2": -2.9}, {"member": "Cl", "note": "The added atoms lie on the surface, and break none of its back bonds.", "r²SCAN+rVV10": -2.42, "RPBE": -1.54, "rev-vdW-DF2": -2.04}, {"member": "Br", "note": "The added atoms lie on the surface, and break none of its back bonds.", "r²SCAN+rVV10": -2.2, "RPBE": -1.27, "rev-vdW-DF2": -1.83}, {"member": "I", "note": "Back bonds broken in the cell: 14. Added atoms that lie beneath a neighbour: 0. Atoms other than H, N, O, S and halogens that lie over 1.2 Å from the starting places that they best match: 2 Cu (up to 5.5 Å; 2 lifted by over 1.5 Å, and at most 1.9). New bonds among the surface's own atoms: 8 Cu–Cu.", "r²SCAN+rVV10": -1.72, "RPBE": -0.85, "rev-vdW-DF2": -1.44}], "agreement": {"margin": 0.03, "all methods": {"on_each_member's_sign": {"agree": 4, "disagree": 0}, "on_each_pair's_order": {"agree": 6, "disagree": 0}}, "RPBE against r²SCAN+rVV10": {"on_each_member's_sign": {"agree": 4, "disagree": 0}, "on_each_pair's_order": {"agree": 6, "disagree": 0}, "mean_difference": 0.843, "mean_absolute_difference_as_percent_of_the_mean_size": 35.1, "mean_absolute_difference_in_changes_between_members_as_percent_of_their_mean_size": 15.1}, "rev-vdW-DF2 against r²SCAN+rVV10": {"on_each_member's_sign": {"agree": 4, "disagree": 0}, "on_each_pair's_order": {"agree": 6, "disagree": 0}, "mean_difference": 0.347, "mean_absolute_difference_as_percent_of_the_mean_size": 14.5, "mean_absolute_difference_in_changes_between_members_as_percent_of_their_mean_size": 6.4}}}, {"quantity": "the change of the work function, in eV", "methods_and_checks": [{"for": ["F", "Cl", "Br"], "about": "r²SCAN+rVV10, on the lowest structures that a search on learned potentials and DFT's relaxations found. A mean or a change counts from the starting surface. RPBE and rev-vdW-DF2 are single points on the r²SCAN+rVV10 structures and lattice, and of those only rev-vdW-DF2 has dispersion. The cell keeps the untreated lattice, so a modified layer can be strained. Energies have no zero-point, thermal or spin–orbit terms, and none is a barrier. Against measurements, r²SCAN+rVV10 overbound atoms on metals by a mean 12% of their bonds (28% for halogens), where RPBE erred by 5%, and its shifts of levels were off by 38%. Both missed our marks."}, {"for": ["I"], "about": "r²SCAN+rVV10, on the lowest structures that a search on learned potentials and DFT's relaxations found. A mean or a change counts from the starting surface. RPBE and rev-vdW-DF2 are single points on the r²SCAN+rVV10 structures and lattice, and of those only rev-vdW-DF2 has dispersion. The cell keeps the untreated lattice, so a modified layer can be strained. Energies have no zero-point, thermal or spin–orbit terms, and none is a barrier. Against measurements, r²SCAN+rVV10 overbound atoms on metals by a mean 12% of their bonds (28% for halogens), where RPBE erred by 5%, and its shifts of levels were off by 38%. Both missed our marks. A rebuilt layer's shift of levels depends on the structure that its search ended in, which all the methods share. In 76 such layers a second search moved it by a mean 22% (0.24 eV) in r²SCAN+rVV10, and by up to 2 eV, with a change of sign. It moved 78 plain overlayers' shifts by a mean 4%, and seven of those by 0.05 to 0.5 eV."}], "members": [{"member": "F", "r²SCAN+rVV10": 2.21, "RPBE": 2.11, "rev-vdW-DF2": 2.12}, {"member": "Cl", "r²SCAN+rVV10": 0.76, "RPBE": 0.76, "rev-vdW-DF2": 0.69}, {"member": "Br", "r²SCAN+rVV10": 0.46, "RPBE": 0.43, "rev-vdW-DF2": 0.37}, {"member": "I", "r²SCAN+rVV10": 0.48, "RPBE": 0.45, "rev-vdW-DF2": 0.34}], "agreement": {"margin": 0.03, "all methods": {"on_each_member's_sign": {"agree": 4, "disagree": 0}, "on_each_pair's_order": {"agree": 5, "disagree": 0, "too_close_to_tell": 1}}, "RPBE against r²SCAN+rVV10": {"on_each_member's_sign": {"agree": 4, "disagree": 0}, "on_each_pair's_order": {"agree": 5, "disagree": 0, "too_close_to_tell": 1}, "mean_difference": -0.04, "mean_absolute_difference_as_percent_of_the_mean_size": 4.1, "mean_absolute_difference_in_changes_between_members_as_percent_of_their_mean_size": 5.4}, "rev-vdW-DF2 against r²SCAN+rVV10": {"on_each_member's_sign": {"agree": 4, "disagree": 0}, "on_each_pair's_order": {"agree": 5, "disagree": 0, "too_close_to_tell": 1}, "mean_difference": -0.0975, "mean_absolute_difference_as_percent_of_the_mean_size": 10.0, "mean_absolute_difference_in_changes_between_members_as_percent_of_their_mean_size": 3.8}}}, {"quantity": "the energy to take off Cu(g), in eV", "methods_and_checks": ["r²SCAN+rVV10. Each value is one local removal from the lowest structure that a search found, with ligands from within 5 Å. What stays behind was only relaxed, so a value is an upper bound, and can jump by several eV between members with the atom that was within reach and how well its hole heals. All the methods share those structures, so their agreement doesn't make such a jump a trend in etching. None has been checked against a measurement. RPBE and rev-vdW-DF2 are single points on the r²SCAN+rVV10 structures and lattice, and of those only rev-vdW-DF2 has dispersion. The cell keeps the untreated lattice, so a modified layer can be strained. Energies have no zero-point, thermal or spin–orbit terms, and none is a barrier."], "members": [{"member": "F", "note": "Bonds cut: 8 Cu–Cu and 1 Cu–F.", "r²SCAN+rVV10": 4.27, "RPBE": 3.01, "rev-vdW-DF2": 3.71}, {"member": "Cl", "note": "Bonds cut: 8 Cu–Cu and 2 Cu–Cl.", "r²SCAN+rVV10": 4.44, "RPBE": 3.07, "rev-vdW-DF2": 3.81}, {"member": "Br", "note": "Bonds cut: 8 Cu–Cu and 2 Cu–Br.", "r²SCAN+rVV10": 4.53, "RPBE": 3.19, "rev-vdW-DF2": 3.91}, {"member": "I", "note": "Bonds cut: 7 Cu–Cu and 2 Cu–I.", "r²SCAN+rVV10": 4.19, "RPBE": 2.91, "rev-vdW-DF2": 3.6}], "agreement": {"margin": 0.03, "all methods": {"on_each_member's_sign": {"agree": 4, "disagree": 0}, "on_each_pair's_order": {"agree": 6, "disagree": 0}}, "RPBE against r²SCAN+rVV10": {"on_each_member's_sign": {"agree": 4, "disagree": 0}, "on_each_pair's_order": {"agree": 6, "disagree": 0}, "mean_difference": -1.31, "mean_absolute_difference_as_percent_of_the_mean_size": 30.1, "mean_absolute_difference_in_changes_between_members_as_percent_of_their_mean_size": 32.8}, "rev-vdW-DF2 against r²SCAN+rVV10": {"on_each_member's_sign": {"agree": 4, "disagree": 0}, "on_each_pair's_order": {"agree": 6, "disagree": 0}, "mean_difference": -0.6, "mean_absolute_difference_as_percent_of_the_mean_size": 13.8, "mean_absolute_difference_in_changes_between_members_as_percent_of_their_mean_size": 20.2}}}, {"quantity": "the energy to take off CuX(g), in eV", "methods_and_checks": ["r²SCAN+rVV10. Each value is one local removal from the lowest structure that a search found, with ligands from within 5 Å. What stays behind was only relaxed, so a value is an upper bound, and can jump by several eV between members with the atom that was within reach and how well its hole heals. All the methods share those structures, so their agreement doesn't make such a jump a trend in etching. None has been checked against a measurement. RPBE and rev-vdW-DF2 are single points on the r²SCAN+rVV10 structures and lattice, and of those only rev-vdW-DF2 has dispersion. The cell keeps the untreated lattice, so a modified layer can be strained. Energies have no zero-point, thermal or spin–orbit terms, and none is a barrier."], "members": [{"member": "F", "note": "Bonds cut: 1 Cu–F and 8 Cu–Cu. It had 1 of its 1 ligand already.", "r²SCAN+rVV10": 3.89, "RPBE": 2.13, "rev-vdW-DF2": 3.12}, {"member": "Cl", "note": "Bonds cut: 8 Cu–Cu and 4 Cu–Cl. It had 1 of its 1 ligand already.", "r²SCAN+rVV10": 4.17, "RPBE": 2.12, "rev-vdW-DF2": 3.42}, {"member": "Br", "note": "Bonds cut: 8 Cu–Cu and 4 Cu–Br. It had 1 of its 1 ligand already.", "r²SCAN+rVV10": 3.88, "RPBE": 1.73, "rev-vdW-DF2": 3.14}, {"member": "I", "note": "Bonds cut: 5 Cu–Cu and 4 Cu–I. It had 1 of its 1 ligand already.", "r²SCAN+rVV10": 3.08, "RPBE": 1.42, "rev-vdW-DF2": 2.55}], "agreement": {"margin": 0.03, "all methods": {"on_each_member's_sign": {"agree": 4, "disagree": 0}, "on_each_pair's_order": {"agree": 4, "disagree": 0, "too_close_to_tell": 2}}, "RPBE against r²SCAN+rVV10": {"on_each_member's_sign": {"agree": 4, "disagree": 0}, "on_each_pair's_order": {"agree": 4, "disagree": 0, "too_close_to_tell": 2}, "mean_difference": -1.91, "mean_absolute_difference_as_percent_of_the_mean_size": 50.7, "mean_absolute_difference_in_changes_between_members_as_percent_of_their_mean_size": 53.7}, "rev-vdW-DF2 against r²SCAN+rVV10": {"on_each_member's_sign": {"agree": 4, "disagree": 0}, "on_each_pair's_order": {"agree": 5, "disagree": 0, "too_close_to_tell": 1}, "mean_difference": -0.698, "mean_absolute_difference_as_percent_of_the_mean_size": 18.6, "mean_absolute_difference_in_changes_between_members_as_percent_of_their_mean_size": 22.3}}}, {"quantity": "the energy to take off CuX₂(g), in eV", "methods_and_checks": ["r²SCAN+rVV10. Each value is one local removal from the lowest structure that a search found, with ligands from within 5 Å. What stays behind was only relaxed, so a value is an upper bound, and can jump by several eV between members with the atom that was within reach and how well its hole heals. All the methods share those structures, so their agreement doesn't make such a jump a trend in etching. None has been checked against a measurement. RPBE and rev-vdW-DF2 are single points on the r²SCAN+rVV10 structures and lattice, and of those only rev-vdW-DF2 has dispersion. The cell keeps the untreated lattice, so a modified layer can be strained. Energies have no zero-point, thermal or spin–orbit terms, and none is a barrier."], "members": [{"member": "F", "note": "Bonds cut: 8 Cu–Cu and 3 Cu–F. It had 1 of its 2 ligands, and took 1 from other atoms.", "r²SCAN+rVV10": 4.07, "RPBE": 2.05, "rev-vdW-DF2": 3.34}, {"member": "Cl", "note": "Bonds cut: 8 Cu–Cu and 6 Cu–Cl. It had 2 of its 2 ligands already.", "r²SCAN+rVV10": 4.66, "RPBE": 2.12, "rev-vdW-DF2": 3.89}, {"member": "Br", "note": "Bonds cut: 8 Cu–Cu and 6 Cu–Br. It had 2 of its 2 ligands already.", "r²SCAN+rVV10": 4.24, "RPBE": 1.43, "rev-vdW-DF2": 3.43}, {"member": "I", "note": "Bonds cut: 5 Cu–Cu and 6 Cu–I. It had 2 of its 2 ligands, but by the net change it left 1 of those behind, and took 1 from other atoms.", "r²SCAN+rVV10": 2.91, "RPBE": 0.6, "rev-vdW-DF2": 2.39}], "agreement": {"margin": 0.03, "all methods": {"on_each_member's_sign": {"agree": 4, "disagree": 0}, "on_each_pair's_order": {"agree": 5, "disagree": 1}}, "RPBE against r²SCAN+rVV10": {"on_each_member's_sign": {"agree": 4, "disagree": 0}, "on_each_pair's_order": {"agree": 5, "disagree": 1}, "mean_difference": -2.42, "mean_absolute_difference_as_percent_of_the_mean_size": 61.0, "mean_absolute_difference_in_changes_between_members_as_percent_of_their_mean_size": 48.0}, "rev-vdW-DF2 against r²SCAN+rVV10": {"on_each_member's_sign": {"agree": 4, "disagree": 0}, "on_each_pair's_order": {"agree": 6, "disagree": 0}, "mean_difference": -0.708, "mean_absolute_difference_as_percent_of_the_mean_size": 17.8, "mean_absolute_difference_in_changes_between_members_as_percent_of_their_mean_size": 16.8}}}]}